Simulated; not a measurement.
{"formula": "Cu3Ga3Te4Se2", "space_group": "C2", "property": "point defect", "of": {"defect": "Ga on Cu's site", "site": ["Cu", "4c", 0.0363, 0, 0.2854]}, "method": {"name": "HSE06 supercell at one k-point, with the atoms held where r²SCAN+rVV10 left them after a search in PBEsol, and corrected for its size", "program": "VASP 6.6.1, with our DFT code for the band gap and the permittivities, and pydefect 0.10.1 for the correction", "known_error": "This sort of defect wasn't checked systematically, but donors' levels deeper than 0.1 eV were 0.3 eV from measured ones on average, and anion vacancies' 0.5 eV."}, "notes": ["Charges from +2 to 0 were calculated, in a supercell of 96 atoms whose images lie 11.7 Å apart. There, at one mean-value k-point, away from Γ, VASP relaxed 14 defect structures with PBEsol, and then, with r²SCAN+rVV10, the best at each charge that the defect held. A relaxation stops, often at its first step in the second functional, once it is predicted to gain under 4 meV more in the first or 8 meV in the second, and that gain is counted. One that runs out of steps may have up to 50 meV left. The size correction (after Kumagai and Oba) uses a static permittivity of 12.6 to 13.5 by axis. Of three sites it is on the one that is lowest at a charge of +2, by 0.03 and 0.04 eV in PBEsol. Its other charges were started only there, and on another site its levels may differ.", "Only the nearest neighbours are listed, so longer bonds may be left out.", "The remaining notes are on the crystal's structure and ground state.", "r²SCAN+rVV10 puts Cu's and Ag's filled d levels too high, so such a compound's gap is typically 0.6 to 1.1 eV too narrow, and can close.", "With spin–orbit coupling a gap in r²SCAN+rVV10 is usually too narrow, so it needn't be nearer the real one than the gap without."], "caution": "Some of these results are doubtful; see the notes after them.", "structure": {"cell": {"a": 35.382, "b": 5.875, "c": 5.86, "beta": 99.27}, "sites": [["Cu", "4c", 0.0363, 0, 0.2854], ["Cu", "4c", 0.1253, 0.5145, 0.3844], ["Cu", "4c", 0.2057, 0.5201, 0.9399], ["Ga", "4c", 0.0385, 0.498, 0.7887], ["Ga", "4c", 0.1246, 0.9961, 0.865], ["Ga", "4c", 0.2066, 0.9907, 0.4686], ["Te", "4c", 0.0812, 0.2501, 0.5629], ["Te", "4c", 0.0811, 0.7529, 0.0913], ["Te", "4c", 0.1663, 0.2633, 0.1652], ["Te", "4c", 0.2499, 0.2538, 0.7637], ["Se", "2a", 0, 0.2501, 0], ["Se", "2b", 0, 0.7478, 0.5], ["Se", "4c", 0.1649, 0.7494, 0.6637]], "relaxed_in": "r²SCAN+rVV10", "starting_structure": "a calculated one from the Materials Project"}, "values": {"host_band_gap_eV": 1.31, "stable_charges": [2, 0], "further_charges_may_be_stable": true, "transition_levels": [{"charges": "+2/0", "above_valence_band_eV": 0.7, "below_conduction_band_eV": 0.61}]}, "ground_state": {"method": "r²SCAN+rVV10", "program": "our DFT code", "energy_above_hull_meV_per_atom": 17, "magnetic_order": "none"}, "notes_on_the_results": {"notes": ["VASP then ran HSE06 on three of the defect's structures and on the perfect cell, with the atoms held. Those are the states that were stable in r²SCAN or might become so, and the hybrid hasn't tested any other charge. The valence-band top is the perfect cell's highest level, moved by r²SCAN's step from its k-point to the true top, and the gap of 1.3 eV is HSE06's by our DFT code. These values leave out spin–orbit coupling, which narrows the ground state's gap by 0.13 eV.", "As the Fermi level rises through the gap, the defect's charge goes from +2 to 0. (+2/0) lies 0.70 eV above the valence-band top and 0.61 eV below the conduction-band bottom. It takes more than one electron at once, but there the charge +1 lies 0.06 eV higher, so near that a negative U isn't shown. No negative state was found to be stable in the gap.", "Counting from the valence-band top, the study from r²SCAN+rVV10's energies, in the same gap, has (+2/0) at 0.72 eV.", "At a charge of +2, it has 2 Se at 2.48 Å and 2 Te at 2.60 Å, where Cu had 2 Se at 2.44 Å and 2 Te at 2.55 Å. At a charge of 0, it has 1 Cu at 2.61 Å, 2 Se at 2.65 to 2.74 Å, 1 Te at 2.83 Å and 2 Ga at 2.99 to 3.17 Å, where Cu had 2 Se at 2.44 Å and 2 Te at 2.55 Å (of which 1 Te is now 3.84 Å away), and lies 1.5 Å off the site.", "No run was made at a negative charge, since the search stops where PBEsol shows no level of the defect's own for more electrons, so such a state isn't ruled out. Not every starting structure settled in the search for a distortion that traps an electron at a charge of +2, so a lower state at a charge of +1 may have been missed.", "The remaining notes are on the crystal's structure and ground state.", "The ground state's band edges weren't searched for again with spin–orbit coupling, so its gap with that may be too wide."]}, "run_times": {"this_property": ["Our DFT code, r²SCAN single point (24 atoms, 20 k-points): 29 s on 4 vCPUs (AMD EPYC 9R45).", "Our DFT code, r²SCAN single point (24 atoms, 80 k-points): 26 s on 16 vCPUs (AMD EPYC).", "Our DFT code, r²SCAN single point with band energies, 3 runs (24 atoms): from 54 s (35 k-points, bands at 4 k-points) to 5.1 min (42 k-points, bands at 62 k-points) on 4 vCPUs (Intel Xeon), summing to 7.1 min.", "Our DFT code, HSE06 single point with band energies (24 atoms, 25 k-points, bands at 1 k-point): 7.7 min on 32 vCPUs (Intel Xeon).", "Our DFT code, r²SCAN DFPT Γ-point phonons, permittivity and Born charges with their ground state (24 atoms, 80 k-points, further k-points of its own for the field's response): 12 min on 16 vCPUs (AMD EPYC).", "pydefect, finite-size charge corrections, 19 runs: 2 to 4 s each on 4 vCPUs, summing to 52 s.", "Its runs, timed or not, include those on the perfect crystal, and the semilocal search for the defect's structures."]}}